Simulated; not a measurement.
{"formula": "TaRuPt2", "space_group": "I4/mmm", "property": "relaxed structure and formation energy", "method": {"name": "r²SCAN", "program": "dft", "known_error": "On alloys and other crystals with few anions or none in our tests, it missed measured formation enthalpies by 0.05 eV per atom and volumes by 1.5% on average. Its competing phases and elements may have used any of our builds. Put on one zero, their energies agreed within 0.13 meV per atom in nine of ten, but about one magnetic run in fifty ended in another state."}, "notes": ["A learned potential took the relaxation's first steps, and DFT finished it. No distortion of lower symmetry was looked for, except any that an order of spins or orbitals brings, so the crystal may be unstable against one.", "The values with spin–orbit coupling rest on a further run, with no atom moved and the spins started along c. All the others leave it out.", "The hull is built from a list of measured and predicted phases of these elements, in the same method. Most of those were relaxed by a learned potential and then loosely by DFT, which in a few left the potential's cell as it was.", "In our tests the cohesive energies of 22 transition metals missed by 0.4 eV per atom on average, and a compound carries its elements' errors in proportion.", "The states at the Fermi level are averaged over about 0.1 eV.", "The formation energy is relative to bcc Ta, hcp Ru and fcc Pt.", "Our list of phases has no other structure of this formula, so none was compared.", "The magnetic orders were compared without spin–orbit coupling, which is strong on Ru, and can change which is lowest.", "r²SCAN can give a metal moments that are too large, or that the real one lacks, and can choose the wrong order."], "values": {"formation_energy_eV_per_atom": -0.575, "energy_above_hull_meV_per_atom": 79, "cohesive_energy_eV_per_atom": 6.98, "band_gap_eV": 0.0, "states_at_fermi_level_per_eV_per_atom": 0.44, "unenhanced_sommerfeld_coefficient_mJ_per_K2_per_mol_of_atoms": 1.05, "density_g_per_cm3": 18.33, "volume_Å3_per_atom": 15.22, "magnetic_order": "ferromagnetic", "kind_of_order_is_decided_in_this_method": true, "net_moment_μB_per_formula_unit": 1.14, "formation_energy_with_spin_orbit_eV_per_atom": -0.575, "band_gap_with_spin_orbit_eV": 0.0, "states_at_fermi_level_with_spin_orbit_per_eV_per_atom": 0.48, "dimensions_of_bonding": 3, "is_polar": false, "nearest_neighbours_Å": {"Pt–Pt": 2.74, "Ta–Ru": 2.74}, "neighbours": {"Ta": "4 Ru at 2.74 Å and 8 Pt at 2.81 Å [cuboctahedron]", "Ru": "4 Ta at 2.74 Å and 8 Pt at 2.81 Å [cuboctahedron]", "Pt": "4 Pt at 2.74 Å, 4 Ta at 2.81 Å and 4 Ru at 2.81 Å [cuboctahedron]"}, "shortest_distances_of_other_pairs_Å": {"Ta–Ta": 3.87, "Ru–Ru": 3.87}, "lowest_mixture_of_other_formulas": [{"formula": "Ta2Ru3Pt3", "space_group": "Pmmm", "share_of_atoms": 0.667, "formation_energy_eV_per_atom": -0.596, "structure_is_from": "Alexandria"}, {"formula": "TaPt3", "space_group": "P2_1/m", "share_of_atoms": 0.333, "formation_energy_eV_per_atom": -0.769, "structure_is_from": "the Materials Project"}], "energy_above_that_mixture_meV_per_atom": 79}, "structure": {"cell": {"a": 3.869, "c": 8.137}, "sites": [["Ta", "2a", 0, 0, 0], ["Ru", "2b", 0, 0, 0.5], ["Pt", "4d", 0, 0.5, 0.25]], "relaxed_in": "r²SCAN", "before_relaxation": {"source": "a calculated one from the Alexandria database", "space_group": "I4/mmm", "cell": {"a": 3.903, "c": 8.149}, "sites": [["Ta", "2a", 0, 0, 0], ["Ru", "2b", 0, 0, 0.5], ["Pt", "4d", 0, 0.5, 0.25]]}}, "run_times": {"relaxation_and_ground_state": ["The learned potential PET-MAD, first guess at the structure, which DFT may not use (4 atoms): 16 s on 4 vCPUs (AMD EPYC).", "r²SCAN single point, 6 runs: from 6 s (4 atoms, 600 k-points, light settings) to 44 s (8 atoms, 300 k-points, spin-polarised, light settings) on 4 vCPUs (Intel Xeon), summing to 2.0 min.", "r²SCAN single point, 2 runs (spin-polarised): 26 s (16 atoms, 256 k-points, light settings) and 60 s (8 atoms, 810 k-points) on 16 vCPUs (Intel Xeon).", "r²SCAN relaxation (4 atoms, 600 k-points, spin-polarised, 4 steps): 25 s on 4 vCPUs (Intel Xeon).", "r²SCAN relaxation, 2 runs (spin-polarised): 16 s (4 atoms, 3,456 k-points, 5 steps) and 41 s (8 atoms, 320 k-points, 4 steps) on 16 vCPUs (Intel Xeon).", "r²SCAN single point (8 atoms, 300 k-points, spin-polarised, light settings): 2.1 min on 4 vCPUs (Intel Xeon).", "r²SCAN single point with band energies (4 atoms, 3,456 k-points, bands at 301 k-points, spin-polarised): 17 s on 16 vCPUs (Intel Xeon).", "r²SCAN single point with density of states (4 atoms, 3,087 k-points, spin-polarised): 11 s on 16 vCPUs (Intel Xeon).", "r²SCAN+SOC single point with density of states (4 atoms, 3,087 k-points): 30 s on 16 vCPUs (Intel Xeon).", "Together these used 73 vCPU-minutes."]}}